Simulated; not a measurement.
{"formula": "Na2PbNiCl6", "space_group": "R3", "property": "relaxed structure and formation energy", "method": {"name": "r²SCAN+U+rVV10 (U = 2.4 eV on Ni)", "program": "dft", "known_error": "On oxides and halides with a U in our tests, it missed measured formation enthalpies by 0.03 eV per atom and volumes by 2% on average. Its competing phases and elements may have used any of our builds. Put on one zero, their energies agreed within 0.13 meV per atom in nine of ten, but about one magnetic run in fifty ended in another state."}, "notes": ["A learned potential took the relaxation's first steps, and DFT finished it. No distortion of lower symmetry was looked for, except any that an order of spins or orbitals brings, so the crystal may be unstable against one.", "The values with spin–orbit coupling rest on a further run, with no atom moved and the spins started along c. All the others leave it out. In our tests on four compounds of Pb, formation energies lay 0.12 eV per atom below measured enthalpies on average without the coupling, and 0.03 below with it.", "The hull is built from a list of measured and predicted phases of these elements, in the same method. Most of those were relaxed by a learned potential and then loosely by DFT, which in a few left the potential's cell as it was.", "The energies of the metals with a U, and of O₂, F₂ and Cl₂, each have a shift that is fitted to measured formation enthalpies.", "A label such as Na1 counts that element's sites, in the structure's order.", "The formation energy is relative to bcc Na, fcc Pb, Ni's fitted energy and Cl₂'s fitted energy.", "Our list of phases has no other structure of this formula, so none was compared.", "Its gap is called direct or indirect in the zone of the magnetic cell, which is twice as large as the crystal's primitive cell and folds its bands.", "In our tests on five chlorides and bromides, the gap in r²SCAN with a U was up to 1.5 eV too narrow.", "With spin–orbit coupling a gap in r²SCAN+U+rVV10 is usually too narrow, so it needn't be nearer the real one than the gap without.", "r²SCAN+U+rVV10 can choose the wrong magnetic order, or give one to a crystal that really has none."], "values": {"formation_energy_eV_per_atom": -1.497, "energy_above_hull_meV_per_atom": 68, "band_gap_eV": 2.91, "gap_is_direct": true, "least_direct_gap_eV": 2.91, "density_g_per_cm3": 3.6, "volume_Å3_per_atom": 24.2, "magnetic_order": "antiferromagnetic", "kind_of_order_is_decided_in_this_method": true, "net_moment_μB_per_formula_unit": 0.0, "formation_energy_with_spin_orbit_eV_per_atom": -1.466, "band_gap_with_spin_orbit_eV": 2.81, "dimensions_of_bonding": 3, "is_polar": true, "nearest_neighbours_Å": {"Ni–Cl": 2.42, "Na–Cl": 2.69, "Pb–Cl": 2.81}, "neighbours": {"Na1": "6 Cl (3 at 2.69 and 3 at 2.84 Å) [NaCl₆ octahedron, angles 75 to 104°]", "Na2": "6 Cl (3 at 2.74 and 3 at 2.86 Å) [NaCl₆ octahedron, angles 71 to 104°]", "Pb": "6 Cl (3 at 2.81 and 3 at 2.96 Å) [PbCl₆ octahedron, angles 84 to 98°]", "Ni": "6 Cl (3 at 2.42 and 3 at 2.45 Å) [NiCl₆ octahedron, angles 86 to 94°]", "Cl1": "1 Ni at 2.42 Å, 2 Na at 2.74 and 2.84 Å and 1 Pb at 2.96 Å", "Cl2": "1 Ni at 2.45 Å, 2 Na at 2.69 and 2.86 Å and 1 Pb at 2.81 Å"}, "shortest_distances_of_other_pairs_Å": {"Na–Pb": 3.57, "Na–Ni": 3.62}, "lowest_mixture_of_other_formulas": [{"formula": "NaCl", "space_group": "Fm-3m", "share_of_atoms": 0.4, "formation_energy_eV_per_atom": -2.091, "structure_is_from": "the Materials Project"}, {"formula": "NiCl2", "space_group": "R-3m", "share_of_atoms": 0.3, "formation_energy_eV_per_atom": -1.039, "structure_is_from": "the Materials Project"}, {"formula": "PbCl2", "space_group": "Pnma", "share_of_atoms": 0.3, "formation_energy_eV_per_atom": -1.389, "structure_is_from": "the Materials Project"}], "energy_above_that_mixture_meV_per_atom": 68}, "structure": {"cell": {"a": 6.787, "c": 18.202}, "sites": [["Na", "3a", 0, 0, 0], ["Na", "3a", 0, 0, 0.4885], ["Pb", "3a", 0, 0, 0.1959], ["Ni", "3a", 0, 0, 0.6875], ["Cl", "9b", 0.0227, 0.3774, 0.4259], ["Cl", "9b", 0.0484, 0.665, 0.2712]], "relaxed_in": "r²SCAN+U+rVV10 (U = 2.4 eV on Ni)", "before_relaxation": {"source": "a calculated one from the Alexandria database", "space_group": "R3", "cell": {"a": 6.897, "c": 18.364}, "sites": [["Na", "3a", 0, 0, 0], ["Na", "3a", 0, 0, 0.4904], ["Pb", "3a", 0, 0, 0.1993], ["Ni", "3a", 0, 0, 0.6921], ["Cl", "9b", 0.0239, 0.3871, 0.4308], ["Cl", "9b", 0.0594, 0.6781, 0.2775]]}}, "notes_on_the_results": {"notes": ["Through its 6 Cl, Na1 shares a face with 1 Pb, edges with 3 Ni, and corners with 6 Na (Na–Cl–Na 120 to 133°) and 3 Pb. Through its 6 Cl, Na2 shares a face with 1 Ni, edges with 3 Pb, and corners with 6 Na (Na–Cl–Na 120 to 133°) and 3 Ni. Through its 6 Cl, Pb shares a face with 1 Na, edges with 3 Na, and corners with 3 Na and 6 Ni. Through its 6 Cl, Ni shares a face with 1 Na, edges with 3 Na, and corners with 3 Na and 6 Pb.", "Occupations of the d shells' natural orbitals, out of 1 for each spin, with U = 2.4 eV on Ni: Ni, majority 1.00 × 5 and minority 1.00 × 3, 0.16 × 2."]}, "run_times": {"relaxation_and_ground_state": ["The learned potential PET-OMat, first guess at the structure, which DFT may not use (10 atoms): 10 s on 4 vCPUs (AMD EPYC).", "r²SCAN+U+rVV10 single point, 4 runs (10 atoms): from 10 s (50 k-points, light settings) to 24 s (4×4×4 k-mesh, spin-polarised, light settings) on 4 vCPUs (Intel Xeon), summing to 74 s.", "r²SCAN+U+rVV10 single point, 6 runs (spin-polarised): from 4 s (20 atoms, 25 k-points, light settings) to 21 s (20 atoms, 100 k-points) on 16 vCPUs, summing to 88 s.", "r²SCAN+U+rVV10 relaxation (10 atoms, 50 k-points, spin-polarised, 6 steps): 19 s on 16 vCPUs (Intel Xeon).", "r²SCAN+U+rVV10 single point with band energies, 3 runs (20 atoms, spin-polarised): from 13 s (18 k-points, bands at 13 k-points) to 1.7 min (100 k-points, bands at 45 k-points) on 16 vCPUs, summing to 2.5 min.", "r²SCAN+U+rVV10+SOC single point with band energies, 2 runs (20 atoms, 18 k-points): 21 s (with a search for the band edges over many further k-points) and 22 s (bands at 13 k-points) on 16 vCPUs (AMD EPYC).", "Together these used 86 vCPU-minutes."]}}